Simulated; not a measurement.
{"formula": "Sr3Ca2Au", "space_group": "Immm", "property": "optical response and colour of a metal", "method": {"name": "r²SCAN", "program": "dft", "known_error": "In our tests on 21 metals, its reflectance near 633 nm missed the measured one by 4 percentage points in the median, but by 19 to 28 in copper, TiN and AuAl₂, and in an earlier test by 38 in VN."}, "notes": ["The spectrum is that of independent particles, without local fields or spin–orbit coupling. The free electrons' damping isn't calculated, but taken as 0.1 eV. The transitions between bands are smeared by 0.1 eV, and their lifetimes, which would smooth peaks and dips, are left out.", "A reflectance is a flat surface's at normal incidence, and the colour is that of its mirror reflection in daylight. They and ε are means over polarisations. The film is free-standing and has that mean ε, and the sunlight is AM1.5G. The sphere is far smaller than the wavelength, and a value for a range is a mean over photon energy.", "The lowest plasmon is taken as the first energy at which ε₁ rises through zero with an ε₂ under 2, or under 5 if that zero is sharp. The strongest peak of energy loss can lie far higher."], "structure": {"cell": {"a": 4.242, "b": 6.061, "c": 21.162}, "sites": [["Sr", "2a", 0, 0, 0], ["Sr", "4i", 0, 0, 0.3931], ["Ca", "4i", 0, 0, 0.2049], ["Au", "2d", 0.5, 0, 0.5]], "relaxed_in": "r²SCAN", "starting_structure": "a calculated one from the Alexandria database"}, "values": {"unscreened_plasma_energy_of_free_electrons_eV": 3.09, "least_unscreened_plasma_energy_over_polarisations_eV": 2.87, "polarisation_of_plasmon_and_onset": "along b", "lowest_plasmon_eV": 3.9, "interband_onset_eV": null, "width_of_clear_window_above_plasmon_eV": 0.0, "reflectance_percent": {"450 nm": 59, "550 nm": 67, "633 nm": 73, "650 nm": 74}, "permittivity_at_633_nm": {"ε1": -7.9, "ε2": 4.6}, "interband_ε2": {"0.5 eV": 87, "0.75 eV": 37, "1 eV": 18, "1.25 eV": 16, "1.5 eV": 10, "2 eV": 4.3, "3 eV": 1.8, "5 eV": 1.9}, "plasmonic_quality_−ε1/ε2_at_633_nm": 1.7, "colour_CIELAB": {"L*": 86, "a*": 2, "b*": 7, "C*": 7}, "sunlight_absorbed_by_an_opaque_piece_percent": 29, "daylight_through_a_10_nm_film_percent": 63, "width_of_hyperbolic_range_eV": 0.0, "absorption_of_a_small_sphere_in_water_um2_per_um3": {"400 to 700 nm": 77, "700 to 1350 nm": 6.6}, "mean_interband_ε2_from_800_to_2500_nm": 28}, "ground_state": {"method": "r²SCAN", "program": "dft", "energy_above_hull_meV_per_atom": 69, "magnetic_order": "none"}, "notes_on_the_results": {"notes": ["The free electrons' plasma energy is 3.09 eV (3.0 along a, 3.4 along b and 2.9 along c). The plasmon is given for light polarised along b, where the crystal conducts best. With the transitions between bands, the lowest plasmon lies at 3.90 eV, where that polarisation's ε₁ rises through zero and ε₂, with the free electrons' part, is 1.3. By axis, the lowest plasmons are: 3.73 eV along a, 3.90 eV along b and 3.85 eV (a zero at 0.25 eV is too damped) along c.", "Up to 8 eV, the mean ε₂ of the transitions between bands has a local peak of 3.0 at 5.5 eV. For light polarised along b, the ε₂ of the transitions between bands is already over 1 at 0.3 eV, the lowest energy that is looked at, so no onset is given. It is over 1 at the plasmon, so no clear window, in which it would stay under 1, opens there.", "At 633 nm, depending on the polarisation, it reflects 71% along a, 74% along b and 74% along c, a contrast of 4 points by the unrounded values.", "Between 0.5 and 5 eV, a small sphere of it in water absorbs with its most prominent peak at 2.92 eV, where its cross-section for each volume is 138 μm² per μm³ and ε is −2.7 + 1.9i. The sphere's plasmon needs ε₁ near −3.5 and a small ε₂.", "From 6.86 eV to 7.49 eV, ε₁ is negative for one polarisation and positive for another, and that is the widest of several such stretches. But to count as hyperbolic it has to be larger in size than ε₂ in both, and no such range is 0.05 eV wide. Within that stretch it comes nearest at 7.27 eV, where ε is 0.29 + 1.1i along a, −0.23 + 0.87i along b and −0.02 + 1.1i along c."]}, "run_times": {"this_property": ["r²SCAN single point with independent-particle optics (6 atoms, 240 k-points, 120-point k-mesh for the optics, 132 bands, k·p interpolation between the k-points): 58 s on 4 vCPUs (AMD EPYC)."]}}